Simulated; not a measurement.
{"formula": "Fe2TiGe", "space_group": "P4/mmm", "property": "magnetic ground state among collinear orders", "method": {"name": "r²SCAN", "program": "dft", "known_error": "On metals of V to Ni other than oxides and halides in our tests, it told rightly whether a magnet has a net moment or is an antiferromagnet in 82 of 96, made strong magnets' net moments 14% too large on average, and gave moments to 13 of 22 that have no magnetic order. Its competing phases and elements may have used any of our builds. Put on one zero, their energies agreed within 0.13 meV per atom in nine of ten, but about one magnetic run in fifty ended in another state."}, "notes": ["The moments are spins alone, and a site's is that within a sphere whose radius is about 0.4 of its atom's shortest bond.", "Moments that are too large can reverse the polarisation's sign, as they do in iron.", "r²SCAN puts the magnetic metals Cr, Fe and Co too low in energy beside many of their compounds, so one that has been made can seem unstable, most of all where that element is among its competing phases.", "In our tests r²SCAN made most magnetic metals' net moments too large, a few by over half. A weak moment can be several times too large, and even a large one may not be real."], "caution": "Some of these results are doubtful; see the notes after them.", "values": {"magnetic_order": "ferrimagnetic", "kind_of_order_is_decided_in_this_method": true, "net_moment_μB_per_formula_unit": 4.34, "magnetisation_T": 0.93, "site_moments_μB": {"Fe": 2.65, "Ti": -0.62}, "spin_polarisation_at_fermi_level_percent": -7, "list_of_orders": [{"order": "parallel spins on Fe with Ti opposed", "energy_meV_per_magnetic_atom": 0}, {"order": "spins opposed in none of the Fe–Fe pairs at 2.63 Å, none at 3.72 Å and half at 3.90 Å", "energy_meV_per_magnetic_atom": 37}, {"order": "spins opposed in none of the Fe–Fe pairs at 2.63 Å, none at 3.72 Å and all at 3.90 Å", "energy_meV_per_magnetic_atom": 76}, {"order": "spins opposed in half of the Fe–Fe pairs at 2.63 Å, half at 3.72 Å and all at 3.90 Å", "energy_meV_per_magnetic_atom": 111}, {"order": "spins opposed in all of the Fe–Fe pairs at 2.63 Å, none at 3.72 Å and all at 3.90 Å", "energy_meV_per_magnetic_atom": 140}]}, "structure": {"cell": {"a": 3.73, "c": 3.888}, "sites": [["Fe", "2e", 0, 0.5, 0.5], ["Ti", "1a", 0, 0, 0], ["Ge", "1c", 0.5, 0.5, 0]], "relaxed_in": "r²SCAN", "starting_structure": "a calculated one from the Open Quantum Materials Database"}, "ground_state": {"method": "r²SCAN", "program": "dft", "energy_above_hull_meV_per_atom": 127}, "notes_on_the_results": {"notes": ["By their coarse meshes of k-points, the list's energies can be several meV off.", "The polarisation is averaged over about 0.1 eV, and is negative since it favours the minority spin.", "The crystal's relaxation moved far from the starting structure.", "Another structure of this formula, one from the Materials Project in space group Fm-3m, lies 32 meV per atom below the crystal.", "This is the lowest state found from 17 collinear starts. The list's distances and energies, per Fe, are from rougher runs with fewer k-points, on the structure relaxed from parallel spins. With the two compared states relaxed and with the full k-points, the best other state of short period whose large spins aren't parallel (spins opposed in none of the pairs at 2.63 Å, none at 3.72 Å and all at 3.90 Å) lies 66 meV per Fe higher. An order that turns over less often, as with two layers up and two down, or unevenly, as with one spin in four, lies closer to parallel spins, at +35 meV per Fe with the full k-points, but isn't counted as the best other state. The list leaves out further states, from +117 up."]}}